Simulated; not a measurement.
{"material": "amorphous Hf₄₂Al₄₀Zr₁₈ oxide", "family": "amorphous high-κ oxides", "design": {"base": "Hf", "second": "Al", "second_percent": 40, "third": "Zr", "third_percent": 18, "fourth": null, "fourth_percent": 0, "nitrogen": 0}, "nominal_atomic_percent": {"Al": 14.29, "Hf": 15.0, "O": 64.29, "Zr": 6.43}, "method": "The learned potential PET-MAD-S 1.6 cooled 6 melts of about 98 atoms (starting temperature 4100 to 4300 K) at 91 to 94 K/ps, with its pressure corrected to DFT's, to 45% of their starting temperature, and then to 300 K in a few ps. r²SCAN+rVV10 then relaxed each glass's atoms and volume at 0 K. Springs kept the hot anions from pairing. So fast a quench leaves more disorder than a real glass has, and the composition may really crystallise or unmix. VASP then calculated the cells in r²SCAN+rVV10 at one k-point, without spin. A cell counts as relaxed if no force is over 0.15 eV/Å. A learned potential proposes how the ions follow a strain or a field, and directions in which it slides are pinned. That can leave one cell's modulus a fifth too high. The moduli are Voigt's averages, an upper bound. Neighbours are counted within 1.32 times the cation's usual distance to its three nearest anions, and their means are over the cations. The mean bond length averages each kind of bond's median. The formation energy is from the elements' crystals and molecules, whose runs had their own cutoff and k-meshes, with no correction. The electrons' responses are plain r²SCAN's. The spectrum is of independent electrons on a finer mesh, with the empty bands raised by HSE06's shift. Tauc's line is fitted where α is 30,000 to 200,000 per cm, and no gap is given where it ends well below the cells' lowest transitions. The index is at 633 nm, from ε∞ in a finite field, with that spectrum's dispersion.", "check_against_measurements": {"summary": "Against measurements on dense films and bulk glasses of oxides and oxynitrides, this method's mean error, and its root-mean-square error in a change, were: density 1% low and 5% (45 cases); Young's modulus 18% low and 21% (29 cases); index 1% high and 3% (34 cases); dielectric constant κ 3% low and 37% (76 cases); Tauc gap 13% low and 23% (31 cases, and 1 with no value). Over amorphous materials of all sorts, they were 1% high and 2% for 50 bond lengths, and 1% high and 13% for 53 coordination numbers. No formation energy or thermal conductivity was compared.", "properties": {"density": {"bar": "met", "least_change_taken_as_resolved": "12%"}, "Young's modulus": {"bar": "missed, with an error in a change of 21% (23% among films), against a bar of 11% and 64% for predicting no change", "least_change_taken_as_resolved": "26%"}, "refractive index": {"bar": "missed, with an error in a change of 4.1% among films, against a bar of 3.5% and 19% for predicting no change", "least_change_taken_as_resolved": "7%"}, "dielectric constant κ": {"bar": "missed, with an error in a change of 37% (45% among films), against a bar of 15% and 90% for predicting no change", "least_change_taken_as_resolved": "57%"}, "Tauc gap": {"bar": "missed, with an error in a change of 23%, against a bar of 9% and 39% for predicting no change", "least_change_taken_as_resolved": "26%"}, "mean bond length": {"bar": "missed, with an error in a change of 2.7% among films, against a bar of 2% and 22% for predicting no change", "least_change_taken_as_resolved": "4%"}, "mean coordination number": {"bar": "missed, with an error in a change of 13% (15% among films), against a bar of 10% and 69% for predicting no change", "least_change_taken_as_resolved": "17%"}}}, "density_g_per_cm3": {"mean": 6.667, "standard_error": 0.111, "cells": 6}, "youngs_modulus_gpa": {"mean": 148.076, "standard_error": 7.101, "cells": 6}, "refractive_index": {"mean": 1.974, "standard_error": 0.011, "cells": 4}, "static_dielectric_constant": {"mean": 15.921, "standard_error": 0.483, "cells": 4}, "tauc_gap_ev": {"mean": 5.451, "standard_error": 0.051, "cells": 4}, "mean_coordination": {"mean": 5.791, "standard_error": 0.07, "cells": 6}, "mean_bond_length_angstrom": {"mean": 2.022, "standard_error": 0.005, "cells": 6}, "formation_energy_ev_per_atom": {"mean": -3.532, "standard_error": 0.011, "cells": 6}, "reuss_lower_bound_on_youngs_modulus_gpa": 121.696, "neighbours": {"Al": {"O": {"number": 4.762, "median_distance_angstrom": 1.822}}, "Hf": {"O": {"number": 6.506, "median_distance_angstrom": 2.115}}, "O": {"Al": {"number": 1.053, "median_distance_angstrom": 1.822}, "Hf": {"number": 1.524, "median_distance_angstrom": 2.115}, "Zr": {"number": 0.639, "median_distance_angstrom": 2.131}}, "Zr": {"O": {"number": 6.395, "median_distance_angstrom": 2.131}}}, "spectrum": {"note": "Near and below the gap it includes the defect states that so fast a quench leaves.", "photon_energy_ev": [4.5, 5.0, 5.5, 6.0, 6.5, 7.0, 7.5, 8.0, 8.5], "epsilon_2": [0.0, 0.006, 0.069, 0.313, 0.968, 2.065, 3.1, 3.92, 4.244]}, "notes_on_the_results": {"remarks": ["HSE06's highest filled and lowest empty levels at Γ, which may be a defect's, lie 5.40, 4.98, 5.41, 5.07 eV apart in the cells. It puts the six levels on each side of the gap 1.17 eV further apart, on average, than r²SCAN does.", "Tauc's line is fitted to the cells' mean r²SCAN spectrum of independent electrons, raised by that much, where α is 30,000 to 200,000 cm⁻¹. α first reaches 10,000 cm⁻¹ at 5.65 eV and 100,000 cm⁻¹ at 6.40 eV.", "The cells' own indices are 1.988, 1.940, 1.985, 1.981, and those cells' mean density is 6.653 g/cm³."]}, "run_times": ["melt and quench on the learned potential PET-MAD-S 1.6 (with VASP's single points, to correct its pressure), 6 runs (98 to 101 atoms): 3,553 to 6,441 s each on 4 vCPUs (AMD EPYC, Intel Xeon).", "r²SCAN+rVV10 relaxation in VASP, 6 runs (98 to 101 atoms): 287 to 472 s each on 16 vCPUs (AMD EPYC).", "r²SCAN response to a field in VASP, 4 runs (98 to 101 atoms): 1,171 to 2,172 s each on 16 vCPUs (AMD EPYC).", "r²SCAN+rVV10 force constants in VASP, 4 runs (98 to 101 atoms): 373 to 695 s each on 16 vCPUs (AMD EPYC, Intel Xeon).", "r²SCAN+rVV10 elastic constants in VASP, 6 runs (98 to 101 atoms): 635 to 1,006 s each on 16 vCPUs (AMD EPYC, Intel Xeon).", "HSE06 levels in VASP, 4 runs (98 to 101 atoms): 140 to 224 s each on 16 vCPUs (AMD EPYC, Intel Xeon).", "r²SCAN optical spectrum in VASP, 4 runs (98 to 101 atoms): 529 to 930 s each on 16 vCPUs (AMD EPYC, Intel Xeon)."]}